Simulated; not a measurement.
{"formula": "PtSn", "space_group": "P6_3/mmc", "property": "relaxed structure and ground state", "method": {"name": "PBE+D3", "program": "dft", "in_general": "The crystal is relaxed with density functional theory in a plane-wave PAW code, using PBE+D3, with spin. That is PBE, a GGA functional, with the D3(BJ) correction for dispersion forces. DFT starts from a learned potential's guess (PET-MAD or PET-OMat) where that lies near the starting structure, and from the starting structure too where the guess goes far. A few collinear magnetic orders are tried wherever a moment survives, and the relaxation keeps the starting symmetry unless such an order lowers it. All this is at 0 K, for perfectly ordered crystals, without zero-point energy, spin–orbit coupling or a Hubbard U."}, "structure": {"cell": {"a": 4.131, "c": 5.467}, "sites": [["Pt", "2a", 0, 0, 0], ["Sn", "2c", "1/3", "2/3", 0.25]], "relaxed_in": "PBE+D3", "starting_structure": "a measured one from the Crystallography Open Database", "before_relaxation": {"space_group": "P6_3/mmc", "cell": {"a": 4.108, "c": 5.45}, "sites": [["Pt", "2a", 0, 0, 0], ["Sn", "2c", "1/3", "2/3", 0.25]]}}, "values": {"volume_Å3_per_atom": 20.2, "density_g_per_cm3": 12.9, "formation_energy_eV_per_atom": -0.56, "band_gap_eV": 0.0, "magnetic_order": "none"}, "measured": ["Measured at an unlisted temperature: a = 4.108 Å and c = 5.450 Å (Durussel et al., Journal of Alloys and Compounds 215, 175, 1994; COD 1539840). The relaxed volume is 1.4% larger."], "notes_on_the_results": {"notes": ["Relaxed PtSn: space group P6_3/mmc, 4 atoms in the primitive cell, 20.20 Å³ per atom, 12.90 g/cm³", "Neighbours: Pt has 2 Pt at 2.73 Å and 6 Sn at 2.75 Å. Sn has 6 Pt at 2.75 Å. The shortest Sn–Sn distance is 3.63 Å.", "Formation energy: −0.560 eV per atom, from fcc Pt (space group Fm-3m) and white Sn (space group I4_1/amd; PBE+D3 puts this form 49 meV per atom lower than grey Sn).", "Magnetism: no moments. No lower state came from starting with parallel spins.", "Band gap (PBE+D3): none, so it is a metal. The density of states at the Fermi level, averaged over about 0.1 eV, is 0.36 per eV per atom."]}, "run_times": {"this_calculation": ["PBE+D3 single point, 4 runs (4 atoms): from 3 s (567 k-points, spin-polarised, light settings) to 4 s (180 k-points, spin-polarised) on 4 vCPUs (AMD EPYC), summing to 13 s.", "PBE+D3 relaxation, 2 runs (4 atoms): 6 s (567 k-points, 4 steps) and 10 s (3,072 k-points, 5 steps) on 4 vCPUs (AMD EPYC).", "PBE+D3 single point with band energies (4 atoms, 700 k-points, bands at 218 k-points): 6 s on 4 vCPUs (AMD EPYC).", "s-dftd3, D3 dispersion energies at several volumes (4 atoms): 1 s on 4 vCPUs (AMD EPYC).", "Together these used 2.4 vCPU-minutes."]}}